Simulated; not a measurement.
{"formula": "AuGe(PO4)2", "space_group": "C2/m", "property": "altermagnetism and spin splitting", "method": {"name": "r²SCAN", "program": "dft", "known_error": "Its classing of a given order agreed with a second analysis for all 137 antiferromagnets in our tests, so it is as sure as the calculated order and structure."}, "notes": ["These values belong to the calculated collinear order, which may well not be the real one, and another order would have others.", "In the calculated order, spins are opposed in half of the Au–Au pairs at 4.73 Å and in all at 5.13 Å. The real crystal's pattern can be another.", "The values leave out spin–orbit coupling.", "The remaining notes are on the crystal's structure and ground state.", "r²SCAN can choose the wrong magnetic order, or give one to a crystal that really has none."], "caution": "The crystal's structure or ground state is in some doubt; see the notes after the results.", "values": {"is_altermagnet": false, "largest_spin_moment_within_a_sphere_μB": 0.43}, "structure": {"cell": {"a": 7.953, "b": 5.13, "c": 7.109, "beta": 95.68}, "sites": [["Au", "2a", 0, 0, 0], ["Ge", "2c", 0, 0, 0.5], ["P", "4i", 0.3362, 0, 0.2901], ["O", "4i", 0.2218, 0, 0.4493], ["O", "4i", 0.2486, 0, 0.0906], ["O", "8j", 0.0478, 0.2553, 0.6898]], "relaxed_in": "r²SCAN", "starting_structure": "a calculated one from the Alexandria database"}, "ground_state": {"method": "r²SCAN", "program": "dft", "energy_above_hull_meV_per_atom": 82, "magnetic_order": "antiferromagnetic"}, "notes_on_the_results": {"notes": ["It isn't an altermagnet, since a translation takes one spin's atoms to the other's, which makes the two spins' bands the same at every k-point. None of the orders that were searched is one.", "The remaining notes are on the crystal's structure and ground state.", "Without a U, the gap in r²SCAN of a compound with moments on an open d shell can be several times too narrow."]}}